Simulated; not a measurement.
{"formula": "SrSeO4", "space_group": "P2_1/c", "property": "relaxed structure and ground state", "method": {"name": "rev-vdW-DF2", "program": "VASP 6.6.1", "in_general": "The crystal is relaxed with density functional theory in VASP, a plane-wave PAW code, using rev-vdW-DF2, a nonlocal van der Waals functional, with spin. DFT starts from a learned potential's guess (PET-MAD or PET-OMat) where that lies near the starting structure, and from the starting structure too where the guess goes far. A few collinear magnetic orders are tried wherever a moment survives, and the relaxation keeps the starting symmetry unless such an order lowers it. All this is at 0 K, for perfectly ordered crystals, without zero-point energy, spin–orbit coupling or a Hubbard U. VASP gives the energies, forces and stresses, and our own optimiser moves the atoms and the cell, with the stress corrected for the finite cutoff."}, "structure": {"cell": {"a": 6.891, "b": 7.375, "c": 8.688, "beta": 127.08}, "sites": [["Sr", "4e", 0.1777, 0.1565, 0.2787], ["Se", "4e", 0.3098, 0.6647, 0.1943], ["O", "4e", 0.1145, 0.6606, 0.6137], ["O", "4e", 0.1901, 0.5035, 0.2485], ["O", "4e", 0.3309, 0.61, 0.0182], ["O", "4e", 0.4052, 0.2147, 0.1215]], "relaxed_in": "rev-vdW-DF2", "starting_structure": "a measured one from the Crystallography Open Database", "before_relaxation": {"space_group": "P2_1/c", "cell": {"a": 6.874, "b": 7.34, "c": 8.656, "beta": 127.08}, "sites": [["Sr", "4e", 0.1779, 0.1577, 0.2792], ["Se", "4e", 0.3078, 0.6651, 0.1936], ["O", "4e", 0.1158, 0.6625, 0.6154], ["O", "4e", 0.1932, 0.5052, 0.2484], ["O", "4e", 0.3257, 0.6094, 0.0192], ["O", "4e", 0.412, 0.2167, 0.1248]]}}, "values": {"volume_Å3_per_atom": 14.68, "density_g_per_cm3": 4.35, "formation_energy_eV_per_atom": -1.794, "band_gap_eV": 3.58, "least_direct_gap_eV": 3.59, "magnetic_order": "none"}, "measured": ["Measured at an unlisted temperature: a = 6.874 Å, b = 7.340 Å, c = 8.656 Å and β = 127.08° (Effenberger and Pertlik, Zeitschrift für Kristallographie, 1986; COD 9014342). The relaxed volume is 1.1% larger. In the measured cell, the relaxed fractional coordinates put every atom within 0.05 Å of its measured place."], "notes_on_the_results": {"notes": ["Relaxed SrSeO₄: space group P2_1/c, 24 atoms in the primitive cell, 14.68 Å³ per atom, 4.35 g/cm³", "Neighbours: Sr has 9 O at 2.57 to 3.00 Å [1 more O at 3.32 Å]. Se has 4 O (1 at 1.66, 2 at 1.67 and 1 at 1.68 Å) [SeO₄ tetrahedron, angles 103 to 115°]. O1 has 1 Se at 1.68 Å and 3 Sr (1 at 2.64, 1 at 2.72 and 1 at 3.00 Å). O2 has 1 Se at 1.67 Å and 2 Sr at 2.58 and 2.65 Å. O3 has 1 Se at 1.67 Å and 2 Sr at 2.58 and 2.74 Å. O4 has 1 Se at 1.66 Å and 2 Sr at 2.57 and 2.66 Å.", "Formation energy: −1.794 eV per atom, from fcc Sr (space group Fm-3m), trigonal Se (space group P3_121) and O₂ molecules.", "Magnetism: no moments survive from a start with parallel spins.", "Band gap (rev-vdW-DF2): 3.58 eV, indirect, from the zone-boundary point k = (0.5, 0, 0) to Γ. The least direct gap is 3.59 eV, at Γ. Here k is in the reciprocal axes of the conventional cell."]}, "run_times": {"this_calculation": ["The learned potential PET-MAD, first guess at the structure, which DFT may not use (24 atoms): 9 s on 4 vCPUs (Intel Xeon).", "VASP, rev-vdW-DF2 single point, 2 runs (24 atoms): 89 s (16 k-points, spin-polarised, light settings) and 3.5 min (60 k-points) on 32 vCPUs.", "The learned potential PET-OMat, finite-difference Hessian to precondition DFT's relaxation (24 atoms): 19 s on 4 vCPUs (AMD EPYC).", "VASP, rev-vdW-DF2 relaxation (24 atoms, 16 k-points, 5 steps): 5.8 min on 32 vCPUs (Intel Xeon).", "VASP, rev-vdW-DF2 single point with band energies (24 atoms, 30 k-points, bands at 109 k-points): 5.5 min on 32 vCPUs (AMD EPYC).", "Together these used 8.8 vCPU-hours."]}}